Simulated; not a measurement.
{"formula": "YAgHfS4", "space_group": "Imma", "property": "effective masses", "method": {"name": "r²SCAN without spin–orbit coupling or phonons, as the bare bands' conductivity masses, averaged over each edge's carriers at 300 K", "program": "The DFT code and BoltzTraP2 26.3.1", "known_error": "In our tests against HSE06 with spin–orbit coupling, r²SCAN's mean masses were 8% off for the electrons of 12 semiconductors and 13% off for the holes of nine, which were mostly too light."}, "notes": ["A carrier's mass is the harmonic mean over directions.", "The distance to the next band is the least at one k-point, among the states within 0.1 eV of the edge.", "The remaining notes are on the crystal's structure and ground state.", "r²SCAN puts Cu's and Ag's filled d levels too high, so such a compound's gap is typically 0.6 to 1.1 eV too narrow, and can close."], "structure": {"cell": {"a": 7.56, "b": 7.89, "c": 11.002}, "sites": [["Ag", "4e", 0, 0.25, 0.6291], ["Y", "4a", 0, 0, 0], ["Hf", "4c", 0.25, 0.25, 0.25], ["S", "8h", 0, 0.0276, 0.249], ["S", "8i", 0.2439, 0.25, 0.0198]], "relaxed_in": "r²SCAN", "starting_structure": "a calculated one from the Alexandria database"}, "values": {"electron_mass_mₑ": 0.43, "electron_masses_by_direction_mₑ": {"along a": 0.34, "along b": 0.36, "along c": 0.82}, "electron_density_of_states_mass_mₑ": 0.43, "effective_density_of_conduction_states_at_300_K_per_cm3": 7e+18, "conduction_bottom_at": "Γ", "distance_to_the_next_conduction_band_eV": 0.24, "hole_mass_mₑ": 0.56, "hole_masses_by_direction_mₑ": {"along a": 0.27, "along c": 0.79, "along b": 2.4}, "hole_density_of_states_mass_mₑ": 0.75, "effective_density_of_valence_states_at_300_K_per_cm3": 1.6e+19, "valence_top_at": "Γ", "distance_to_the_next_valence_band_eV": 0.09}, "ground_state": {"method": "r²SCAN", "program": "dft", "energy_above_hull_meV_per_atom": 0, "magnetic_order": "none"}, "run_times": {"this_property": ["r²SCAN single point with band energies (14 atoms, 3×3×3 k-mesh, bands at 38 k-points): 25 s on 4 vCPUs (AMD EPYC).", "r²SCAN single point with band energies, 5 runs (14 atoms, 3×3×3 k-mesh): from 11 s (bands at 161 k-points) to 17 s (bands at 320 k-points) on 16 vCPUs (AMD EPYC), summing to 71 s.", "BoltzTraP2, band interpolation and Boltzmann transport (14 atoms, 6 bands, 585 irreducible k-points): 23 s on 4 vCPUs (AMD EPYC).", "Together these used 22 vCPU-minutes."]}}